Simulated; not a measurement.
{"formula": "Co3CrN4", "space_group": "I-42m", "property": "relaxed structure and formation energy", "method": {"name": "r²SCAN", "program": "dft", "known_error": "On magnetic metals in our tests, it missed measured formation enthalpies by 0.08 eV per atom and volumes by 2% on average. Its competing phases and elements may have used any of our builds. Put on one zero, their energies agreed within 0.13 meV per atom in nine of ten, but about one magnetic run in fifty ended in another state."}, "notes": ["A learned potential took the relaxation's first steps, and DFT finished it. No distortion of lower symmetry was looked for, except any that an order of spins or orbitals brings, so the crystal may be unstable against one.", "The hull is built from a list of measured and predicted phases of these elements, in the same method. Most of those were relaxed by a learned potential and then loosely by DFT, which in a few left the potential's cell as it was.", "In our tests the cohesive energies of 22 transition metals missed by 0.4 eV per atom on average, and a compound carries its elements' errors in proportion.", "The states at the Fermi level are averaged over about 0.1 eV.", "A label such as Co1 counts that element's sites, in the structure's order.", "Our list of phases has no other structure of this formula, so none was compared.", "r²SCAN can give a metal moments that are too large, or that the real one lacks, and can choose the wrong order.", "r²SCAN puts the magnetic metals Cr, Fe and Co too low in energy beside many of their compounds, so this crystal's energy above the hull may be too high."], "caution": "Some of these results are doubtful; see the notes after them.", "structure": {"cell": {"a": 4.291, "c": 8.685}, "sites": [["Co", "2a", 0, 0, 0], ["Co", "4d", 0, 0.5, 0.25], ["Cr", "2b", 0, 0, 0.5], ["N", "8i", 0.2408, 0.2408, 0.3786]], "relaxed_in": "r²SCAN", "before_relaxation": {"source": "a calculated one from the Alexandria database", "space_group": "I-42m", "cell": {"a": 4.273, "c": 8.548}, "sites": [["Co", "2a", 0, 0, 0], ["Co", "4d", 0, 0.5, 0.25], ["Cr", "2b", 0, 0, 0.5], ["N", "8i", 0.2467, 0.2467, 0.3774]]}}, "values": {"formation_energy_eV_per_atom": -0.099, "energy_above_hull_meV_per_atom": 123, "cohesive_energy_eV_per_atom": 4.7, "band_gap_eV": 0.0, "states_at_fermi_level_per_eV_per_atom": 0.29, "unenhanced_sommerfeld_coefficient_mJ_per_K2_per_mol_of_atoms": 0.67, "density_g_per_cm3": 5.92, "volume_Å3_per_atom": 9.99, "magnetic_order": "ferrimagnetic", "kind_of_order_is_decided_in_this_method": false, "net_moment_μB_per_formula_unit": 1.02, "dimensions_of_bonding": 3, "is_polar": false, "nearest_neighbours_Å": {"Cr–N": 1.8, "Co–N": 1.88}, "neighbours": {"Co1": "4 N at 1.89 Å [CoN₄ tetrahedron]", "Co2": "4 N at 1.88 Å [CoN₄ tetrahedron]", "Cr": "4 N at 1.80 Å [CrN₄ tetrahedron]", "N": "1 Cr at 1.80 Å and 3 Co (2 at 1.88 and 1 at 1.89 Å)"}, "shortest_distances_of_other_pairs_Å": {"Co–Co": 3.03, "Co–Cr": 3.03}, "lowest_mixture_of_other_formulas": [{"formula": "N2", "space_group": "Pa-3", "share_of_atoms": 0.375, "formation_energy_eV_per_atom": -0.016, "structure_is_from": "the Materials Project"}, {"formula": "Co", "share_of_atoms": 0.375}, {"formula": "CrN", "space_group": "Fm-3m", "share_of_atoms": 0.25, "formation_energy_eV_per_atom": -0.862, "structure_is_from": "the Materials Project"}], "energy_above_that_mixture_meV_per_atom": 123}, "notes_on_the_results": {"notes": ["Through its 4 N, each Co shares corners with 8 Co (Co–N–Co 107 to 108°) and 4 Cr. Through its 4 N, Cr shares corners with 12 Co.", "The formation energy is relative to ferromagnetic fcc Co (lower in r²SCAN than its usual form), antiferromagnetic bcc Cr and N₂ molecules.", "The magnetic order is undecided, since the lowest states are too close to rank with confidence.", "Its electrons could fill whole bands, but these overlap the next by at least 0.83 eV."]}, "run_times": {"relaxation_and_ground_state": ["The learned potential PET-OMat, first guess at the structure, which DFT may not use (8 atoms): 8 s on 4 vCPUs (AMD EPYC).", "r²SCAN single point (8 atoms, 128 k-points, spin-polarised): 98 s on 4 vCPUs (AMD EPYC).", "r²SCAN relaxation, 7 runs (spin-polarised): from 12 s (8 atoms, 432 k-points, 4 steps) to 85 s (16 atoms, 216 k-points, 7 steps) on 16 vCPUs, summing to 3.7 min.", "r²SCAN relaxation (8 atoms, 432 k-points, 6 steps): 57 s on 4 vCPUs (Intel Xeon).", "r²SCAN single point, 17 runs (8 atoms): from 7 s (400 k-points, light settings) to 39 s (400 k-points, spin-polarised, light settings) on 4 vCPUs, summing to 4.7 min.", "r²SCAN single point, 10 runs (16 atoms, spin-polarised): from 10 s (196 k-points, light settings) to 52 s (512 k-points) on 16 vCPUs, summing to 3.9 min.", "r²SCAN relaxation, with its SCF unconverged (8 atoms, 400 k-points, spin-polarised, 2 steps): 1.9 min on 16 vCPUs (AMD EPYC).", "r²SCAN relaxation (8 atoms, 400 k-points, spin-polarised, 10 steps): 3.7 min on 16 vCPUs (AMD EPYC).", "r²SCAN single point with band energies (8 atoms, 1,024 k-points, bands at 307 k-points, spin-polarised): 22 s on 16 vCPUs (AMD EPYC).", "Together these used 4.1 vCPU-hours."]}}